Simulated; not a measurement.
{"formula": "LaMn9Si4", "space_group": "I4/mcm", "property": "relaxed structure and formation energy", "method": {"name": "r²SCAN", "program": "dft", "known_error": "On magnetic metals in our tests, it missed measured formation enthalpies by 0.08 eV per atom and volumes by 2% on average. Its competing phases and elements may have used any of our builds. Put on one zero, their energies agreed within 0.13 meV per atom in nine of ten, but about one magnetic run in fifty ended in another state."}, "notes": ["A learned potential took the relaxation's first steps, and DFT finished it. No distortion of lower symmetry was looked for, except any that an order of spins or orbitals brings, so the crystal may be unstable against one.", "The hull is built from a list of measured and predicted phases of these elements, in the same method. Most of those were relaxed by a learned potential and then loosely by DFT, which in a few left the potential's cell as it was.", "In our tests the cohesive energies of 22 transition metals missed by 0.4 eV per atom on average, and a compound carries its elements' errors in proportion.", "The states at the Fermi level are averaged over about 0.1 eV.", "A label such as Mn1 counts that element's sites, in the structure's order.", "The formation energy is relative to double hcp La, antiferromagnetic δ-Mn (lower in r²SCAN than its usual form) and diamond Si.", "Our list of phases has no other structure of this formula, so none was compared.", "r²SCAN can give a metal moments that are too large, or that the real one lacks, and can choose the wrong order.", "r²SCAN's large moments on Mn made several metals' volumes over 5% too large in our tests."], "structure": {"cell": {"a": 8.181, "c": 12.113}, "sites": [["La", "4a", 0, 0, 0.25], ["Mn", "4d", 0, 0.5, 0], ["Mn", "16k", 0.0681, 0.1998, 0], ["Mn", "16l", 0.1272, 0.6272, 0.3191], ["Si", "16l", 0.1647, 0.6647, 0.119]], "relaxed_in": "r²SCAN", "before_relaxation": {"source": "a calculated one from the Alexandria database", "space_group": "I4/mcm", "cell": {"a": 7.896, "c": 11.698}, "sites": [["La", "4a", 0, 0, 0.25], ["Mn", "4d", 0, 0.5, 0], ["Mn", "16k", 0.0575, 0.1914, 0], ["Mn", "16l", 0.1182, 0.6182, 0.3241], ["Si", "16l", 0.1763, 0.6763, 0.1209]]}}, "values": {"formation_energy_eV_per_atom": -0.349, "energy_above_hull_meV_per_atom": 39, "cohesive_energy_eV_per_atom": 4.04, "band_gap_eV": 0.0, "states_at_fermi_level_per_eV_per_atom": 0.66, "unenhanced_sommerfeld_coefficient_mJ_per_K2_per_mol_of_atoms": 1.57, "density_g_per_cm3": 6.11, "volume_Å3_per_atom": 14.48, "magnetic_order": "antiferromagnetic", "kind_of_order_is_decided_in_this_method": true, "net_moment_μB_per_formula_unit": 0.0, "dimensions_of_bonding": 3, "is_polar": false, "nearest_neighbours_Å": {"Mn–Si": 2.39, "Mn–Mn": 2.44, "La–Mn": 3.33}, "neighbours": {"La": "16 Mn (8 at 3.33 and 8 at 3.49 Å) and 8 Si at 3.44 Å", "Mn1": "4 Si at 2.39 Å and 8 Mn (4 at 2.52 and 4 at 2.64 Å) [icosahedron]", "Mn2": "6 Mn at 2.44 to 2.68 Å, 4 Si at 2.63 Å and 2 La at 3.49 Å [1 more Mn at 3.45 Å]", "Mn3": "4 Si (1 at 2.46 and 3 at 2.52 Å), 6 Mn at 2.64 to 2.94 Å and 2 La at 3.33 Å [1 more Mn at 3.30 Å]", "Si": "9 Mn at 2.39 to 2.63 Å, 1 Si at 2.88 Å and 2 La at 3.44 Å"}, "lowest_mixture_of_other_formulas": [{"formula": "Mn3Si", "space_group": "I4/mmm", "share_of_atoms": 0.571, "formation_energy_eV_per_atom": -0.283, "structure_is_from": "our own calculations"}, {"formula": "LaMn2Si2", "space_group": "I4/mmm", "share_of_atoms": 0.357, "formation_energy_eV_per_atom": -0.631, "structure_is_from": "the Materials Project"}, {"formula": "Mn", "share_of_atoms": 0.071}], "energy_above_that_mixture_meV_per_atom": 39}, "notes_on_the_results": {"notes": ["The relaxed crystal is itself among the listed phases, one built by analogy."]}, "run_times": {"relaxation_and_ground_state": ["The learned potential PET-OMat, first guess at the structure, which DFT may not use (28 atoms): 12 s on 4 vCPUs (AMD EPYC).", "r²SCAN single point (28 atoms, 3×3×3 k-mesh, spin-polarised): 43 s on 4 vCPUs (Intel Xeon).", "r²SCAN single point, 94 runs (spin-polarised): from 8 s to 3.2 min (both of those: 28 atoms, 75 k-points, light settings) on 16 vCPUs, summing to 1.7 h.", "r²SCAN relaxation, 9 runs (spin-polarised): from 68 s (28 atoms, 5×5×5 k-mesh, 6 steps) to 7.3 min (28 atoms, 5×5×5 k-mesh, 7 steps) on 16 vCPUs (Intel Xeon), summing to 24 min.", "r²SCAN single point (28 atoms, 75 k-points, spin-polarised, light settings): 12 min on 16 vCPUs (Intel Xeon).", "r²SCAN single point with band energies (56 atoms, 108 k-points, bands at 39 k-points, spin-polarised): 2.5 min on 16 vCPUs (Intel Xeon).", "Together these used 37 vCPU-hours."]}}